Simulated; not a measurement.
{"formula": "Na2SmBiS4", "space_group": "P2/m", "property": "band gap", "method": {"name": "HSE06, without phonons or spin–orbit coupling, but for the values that name the coupling", "program": "Our DFT code (and our DFT code for the ground state's spin–orbit coupling)", "known_error": "In our tests on 56 compounds of Tl, Pb or Bi, HSE06 without spin–orbit coupling missed the measured gap by 0.5 eV on average, and was usually too wide."}, "notes": ["Real 4f levels can lie within the gap, and absorb light below it.", "In our tests on 16 gaps under 4 eV, HSE06 with the coupling was 0.2 eV narrower than measured on average, and it can be 1 eV narrower in an ionic crystal.", "Coordinates of k are in the reciprocal axes of the conventional cell.", "The remaining notes are on the crystal's structure and ground state.", "Sm is calculated as trivalent, with its 4f electrons held in the core, so their moment and levels are left out. Its PAW file is pslibrary's, regenerated with an added f projector that was set by agreement with VASP.", "Sm's empty 4f level may really lie below the conduction band, and narrow the gap."], "structure": {"cell": {"a": 7.043, "b": 4.054, "c": 7.071, "beta": 109.32}, "sites": [["Na", "1a", 0, 0, 0], ["Na", "1e", 0.5, 0.5, 0], ["Sm", "1f", 0, 0.5, 0.5], ["Bi", "1g", 0.5, 0, 0.5], ["S", "2m", 0.243, 0, 0.7336], ["S", "2n", 0.2521, 0.5, 0.2631]], "relaxed_in": "r²SCAN", "starting_structure": "a calculated one from the Alexandria database"}, "values": {"band_gap_eV": 2.67, "gap_type": "indirect", "valence_top_at": "zone-boundary point k = (0, 0.5, 0)", "conduction_bottom_at": "zone-boundary point k = (0, 0, 0.5)", "least_direct_gap_eV": 2.87, "least_direct_gap_at": "zone-boundary point k = (0.5, 0, 0)", "band_gap_with_spin_orbit_eV": 2.17, "least_direct_gap_with_spin_orbit_eV": 2.36}, "ground_state": {"method": "r²SCAN", "program": "Our DFT code, and our DFT code for spin–orbit coupling", "energy_above_hull_meV_per_atom": 0, "band_gap_eV": 2.36, "band_gap_with_spin_orbit_eV": 1.86, "magnetic_order_without_4f_moments": "none"}, "notes_on_the_results": {"notes": ["The gap with spin–orbit coupling is HSE06's, less the 0.50 eV that the coupling takes from the gap in r²SCAN on this structure. That is only an estimate. The least direct gap with it is estimated in the same way. HSE06 itself wasn't run with the coupling, which the build that ran it can't add with 4f electrons in the core.", "The remaining notes are on the crystal's structure and ground state.", "The earlier builds can't add it with PAW files that hold 4f electrons in the core. The two runs' gaps are 1.86 eV with the coupling and 2.36 eV without it, and the gap that is given adds that change to the ground state's own."]}, "run_times": {"this_property": ["Our DFT code, HSE06 single point with band energies (8 atoms, 54 k-points, bands at 7 k-points): 64 s on 16 vCPUs (Intel Xeon)."]}}